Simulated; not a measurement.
{"formula": "MgIn2N2", "space_group": "R-3m", "property": "Bader charges", "method": {"name": "r²SCAN, with Bader's analysis of the density", "program": "our DFT code", "known_error": "In our tests on over 100 crystals, our DFT code's and VASP's mean charges of an element differed by 0.01 e in the median, and by about 0.3 e at most, in perchlorates, where our DFT code's match a calculation with all the electrons."}, "notes": ["A Bader charge is not an oxidation state: in a salt it's usually smaller, and in an alloy it also counts how the atoms share the space.", "Our own script averages the atoms' charges, and gives any maximum of the density on a bond between two like atoms of a non-metal or metalloid to those atoms."], "structure": {"cell": {"a": 3.305, "c": 23.084}, "sites": [["Mg", "3a", 0, 0, 0], ["In", "6c", 0, 0, 0.4391], ["N", "6c", 0, 0, 0.2769]], "relaxed_in": "r²SCAN", "starting_structure": "a calculated one from the Alexandria database"}, "values": {"mean_charges_e": {"Mg": 1.73, "In": 0.96, "N": -1.83}, "mean_basin_volumes_Å3": {"Mg": 5.1, "In": 18.4, "N": 15.4}}, "ground_state": {"method": "r²SCAN", "program": "our DFT code", "energy_above_hull_meV_per_atom": 12, "magnetic_order": "none"}, "notes_on_the_results": {"notes": ["The remaining notes are on the crystal's structure and ground state.", "At its size, the gap in r²SCAN is typically 20 to 40% too narrow, by our tests, and can be under half the real one."]}, "run_times": {"this_property": ["Our DFT code, r²SCAN single point with Bader charges (5 atoms, 675 k-points): 4 s on 4 vCPUs (AMD EPYC)."]}}